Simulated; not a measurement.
{"formula": "Sr8GaSn2", "space_group": "C2/m", "property": "Mössbauer parameters", "of": {"nucleus": "119Sn"}, "method": {"name": "r²SCAN", "program": "dft", "known_error": "In our tests its isomer shifts missed 27 measured ones by 0.12 mm/s on average, and its splittings were typically a quarter off, and too large for tin(II)."}, "notes": ["The parameters are for atoms at rest. Velocities are for the γ ray of 23.87 keV. The splitting has the sign of eQVzz, for the excited level's tabulated quadrupole moment Q of −132 mb (Stone, IAEA, INDC(NDS)-0833, 2021).", "The hyperfine field rests on the calculated magnetic order, leaves out its orbital and dipolar parts, and isn't given as a value. At Sb in Pd₂MnSb it was 15% too large (Phys. Rev. C 13, OSTI 7362589).", "The isomer shift is against CaSnO₃ or SnO₂, from the density at the nucleus by a straight line that is fitted to the measured shifts of 27 sites. How well it ranks similar crystals hasn't been tested.", "Spin–orbit coupling is left out, which can move the gradients at and beside Sn. In our tests it moved some heavy elements' by next to nothing, and Bi's in Bi₂Se₃ by over half.", "The gradients are those of the magnetic state, whose order, uneven filling of the orbitals or slight distortion can give a site a gradient or an asymmetry that the structure's symmetry forbids.", "Where the asymmetry is near 1, the signs and Vzz's axis say little."], "caution": "The crystal's structure or ground state is in some doubt; see the notes after the results.", "structure": {"cell": {"a": 20.923, "b": 5.62, "c": 7.717, "beta": 104.46}, "sites": [["Sr", "4i", 0.0913, 0, 0.4389], ["Sr", "4i", 0.158, 0, 0.9638], ["Sr", "4i", 0.2884, 0, 0.6914], ["Sr", "4i", 0.4689, 0, 0.2025], ["Ga", "2a", 0, 0, 0], ["Sn", "4i", 0.3113, 0, 0.2759]], "relaxed_in": "r²SCAN", "starting_structure": "a calculated one from the Alexandria database"}, "values": {"sites": {"Sn": {"isomer_shift_mm_per_s": 1.88, "quadrupole_splitting_mm_per_s": -0.37, "Vzz_1e21_V_per_m2": 3.99, "asymmetry": 0.9, "Vzz_axis": "towards a neighbouring Sr", "contact_hyperfine_field_T": null}}}, "ground_state": {"method": "r²SCAN", "program": "dft", "energy_above_hull_meV_per_atom": 56, "magnetic_order": "antiferromagnetic", "kind_of_order_is_decided_in_this_method": false}, "notes_on_the_results": {"notes": ["At Sn the calculation gives a contact hyperfine field of size 5.0 T.", "By Löwdin's projections, Sn's valence shell holds 1.34 s and 3.34 p electrons, of which the p orbital along the axis of Vzz holds 1.09 electrons, and the two across it 1.13 each on average. These counts move charge from anions to cations, so they compare only between sites with like neighbours, and to about 0.03 electron. In our tests an imbalance of under 0.2 electron followed the gradient poorly. In a few test crystals an s electron was worth about +3.6 mm/s of shift, and a p electron −0.4.", "The remaining notes are on the crystal's structure and ground state.", "The magnetic order is undecided, since the lowest states are too close to rank with confidence. DFT often gives a metal weak moments that the real one lacks, so this one's may not be real."]}, "run_times": {"this_property": ["r²SCAN single point with electric field gradients, with its SCF unconverged, 3 runs (22 atoms, spin-polarised): from 9.0 min (120 k-points) to 17 min (224 k-points) on 16 vCPUs (AMD EPYC), summing to 41 min.", "r²SCAN single point with electric field gradients, 3 runs (22 atoms, spin-polarised): from 15 min (120 k-points) to 51 min (224 k-points) on 32 vCPUs, summing to 89 min.", "r²SCAN single point, with its SCF unconverged (22 atoms, 120 k-points, spin-polarised): 9.6 min on 16 vCPUs (AMD EPYC).", "r²SCAN single point (22 atoms, 120 k-points, spin-polarised): 5.6 min on 32 vCPUs (AMD EPYC).", "Together these used 64 vCPU-hours."]}}